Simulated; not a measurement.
{"formula": "HoSe", "space_group": "Fm-3m", "property": "surface energy and work function", "of": {"face": "(1 1 1)", "termination": "half a plane of Se, with Ho at 1.64 Å beneath it as cut"}, "method": {"name": "r²SCAN on a slab", "program": "our DFT code", "known_error": "In our r²SCAN tests, work functions were 0.2 eV too low on average and up to 0.7 (37 faces of 16 crystals), and five elements' mean surface energies within 21% of measurement; compounds' are untested."}, "notes": ["The surface stress is rough: in our test on one face of a metal, it went from 0.8 to 1.9 N/m with the mesh and the thickness.", "The cut leaves half of one plane on each side, and a face that ends in a whole plane can have very different values.", "The cut breaks 21.3 Ho–Se (2.85 Å) bonds per nm², for the two new faces together.", "The slab is bare and stoichiometric. A learned potential (PET-OMat) chose its cut and starting positions, from which r²SCAN relaxed it. A reconstruction may have been missed, and no other thickness was tried.", "The remaining notes are on the crystal's structure and ground state.", "A real form can lie above another if it is made at high pressure or temperature. DFT can also misrank two forms, as r²SCAN puts rutile above anatase, and hcp Co above bcc.", "Ho is calculated as trivalent, with its 4f electrons held in the core, so their moment and levels are left out. Its PAW file is pslibrary's, regenerated with an added f projector that was set by agreement with VASP."], "caution": "The crystal's structure or ground state is in some doubt; see the notes after the results.", "values": {"surface_energy_J_per_m2": 0.97, "work_function_eV": 4.36, "tensile_surface_stress_averaged_over_directions_N_per_m": 1.5, "outer_atoms_move_out_from_slab_middle_A": {"Se": -0.04}}, "structure": {"cell": {"a": 5.701}, "sites": [["Ho", "4a", 0, 0, 0], ["Se", "4b", 0.5, 0.5, 0.5]], "relaxed_in": "r²SCAN", "starting_structure": "a measured one from the Crystallography Open Database", "slab": {"atoms": 20, "thickness_A": 16.5, "surface_cell": {"a": 4.03, "b": 6.98, "gamma": 90.0}}}, "ground_state": {"method": "r²SCAN", "program": "our DFT code", "energy_above_hull_meV_per_atom": 7, "magnetic_order_without_4f_moments": "none"}, "notes_on_the_results": {"notes": ["Another cut of this face gives 1.04 J/m², as the mean of its two sides.", "The remaining notes are on the crystal's structure and ground state.", "The crystal lies 7 meV per atom above another structure of this formula, one from OQMD in space group P6_3/mmc."]}, "run_times": {"this_property": ["The learned potential PET-OMat, first guess at the structure, which DFT may not use (2 atoms): 8 s on 4 vCPUs (Intel Xeon).", "The learned potential PET-OMat, screening and relaxations of candidate slabs, 3 runs (at most 112 atoms): from 22 s (1 face) to 43 s (7 faces) on 16 vCPUs, summing to 99 s.", "Our DFT code, r²SCAN relaxation in a fixed cell, 5 runs (cell with vacuum): from 11 s (10 atoms, 81 k-points, 5 steps) to 61 s (32 atoms, 35 k-points, 7 steps) on 16 vCPUs (AMD EPYC), summing to 2.6 min.", "Our DFT code, r²SCAN single point, 7 runs: from 25 s (2 atoms, 4,508 k-points) to 68 s (4 atoms, 2,240 k-points) on 4 vCPUs (AMD EPYC), summing to 5.1 min.", "Our DFT code, r²SCAN single point, 3 runs (cell with vacuum): from 26 s (16 atoms, 140 k-points) to 56 s (32 atoms, 70 k-points) on 16 vCPUs, summing to 1.9 min.", "Together these used 2.0 vCPU-hours.", "These runs were for 5 cuts of its faces together."]}}